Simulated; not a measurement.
{"material": "amorphous Zr₄₁Ti₂₅La₂₃Sr₁₁ oxide", "family": "amorphous high-κ oxides", "design": {"base": "Zr", "second": "Ti", "second_percent": 25, "third": "Sr", "third_percent": 11, "fourth": "La", "fourth_percent": 23, "nitrogen": 0}, "nominal_atomic_percent": {"La": 8.29, "O": 63.96, "Sr": 3.96, "Ti": 9.01, "Zr": 14.77}, "method": "The learned potential PET-MAD-S 1.6 cooled 6 melts of about 99 atoms (starting temperature 3800 to 4400 K) at 84 to 98 K/ps, with its pressure corrected to DFT's, to 45% of their starting temperature, and then to 300 K in a few ps. r²SCAN+rVV10 then relaxed each glass's atoms and volume at 0 K. Springs kept the hot anions from pairing. So fast a quench leaves more disorder than a real glass has, and the composition may really crystallise or unmix. VASP then calculated the cells in r²SCAN+rVV10 at one k-point, without spin. A cell counts as relaxed if no force is over 0.15 eV/Å. A learned potential proposes how the ions follow a strain or a field, and directions in which it slides are pinned. That can leave one cell's modulus a fifth too high. The moduli are Voigt's averages, an upper bound. Neighbours are counted within 1.32 times the cation's usual distance to its three nearest anions, and their means are over the cations. The mean bond length averages each kind of bond's median. The formation energy is from the elements' crystals and molecules, whose runs had their own cutoff and k-meshes, with no correction. The electrons' responses are plain r²SCAN's. The spectrum is of independent electrons on a finer mesh, with the empty bands raised by HSE06's shift. Tauc's line is fitted where α is 30,000 to 200,000 per cm, and no gap is given where it ends well below the cells' lowest transitions. The index is at 633 nm, from ε∞ in a finite field, with that spectrum's dispersion.", "check_against_measurements": {"summary": "Against measurements on dense films and bulk glasses of oxides and oxynitrides, this method's mean error, and its root-mean-square error in a change, were: density 1% low and 5% (45 cases); Young's modulus 18% low and 21% (29 cases); index 1% high and 3% (34 cases); dielectric constant κ 3% low and 37% (76 cases); Tauc gap 13% low and 23% (31 cases, and 1 with no value). Over amorphous materials of all sorts, they were 1% high and 2% for 50 bond lengths, and 1% high and 13% for 53 coordination numbers. No formation energy or thermal conductivity was compared.", "properties": {"density": {"bar": "met", "least_change_taken_as_resolved": "12%"}, "Young's modulus": {"bar": "missed, with an error in a change of 21% (23% among films), against a bar of 11% and 64% for predicting no change", "least_change_taken_as_resolved": "26%"}, "refractive index": {"bar": "missed, with an error in a change of 4.1% among films, against a bar of 3.5% and 19% for predicting no change", "least_change_taken_as_resolved": "7%"}, "dielectric constant κ": {"bar": "missed, with an error in a change of 37% (45% among films), against a bar of 15% and 90% for predicting no change", "least_change_taken_as_resolved": "57%"}, "Tauc gap": {"bar": "missed, with an error in a change of 23%, against a bar of 9% and 39% for predicting no change", "least_change_taken_as_resolved": "26%"}, "mean bond length": {"bar": "missed, with an error in a change of 2.7% among films, against a bar of 2% and 22% for predicting no change", "least_change_taken_as_resolved": "4%"}, "mean coordination number": {"bar": "missed, with an error in a change of 13% (15% among films), against a bar of 10% and 69% for predicting no change", "least_change_taken_as_resolved": "17%"}}}, "known_limit": "In the comparison with measurements, five of nine films with much La or Zr had a calculated κ of 1.6 to 1.8 times the measured one, though two of LaLuO₃ had a third too little. So a rise in κ that comes from adding either may not be real.", "density_g_per_cm3": {"mean": 5.143, "standard_error": 0.044, "cells": 6}, "youngs_modulus_gpa": {"mean": 105.307, "standard_error": 3.142, "cells": 6}, "refractive_index": {"mean": 2.103, "standard_error": 0.011, "cells": 4}, "static_dielectric_constant": {"mean": 20.712, "standard_error": 1.11, "cells": 4}, "tauc_gap_ev": {"mean": 4.631, "standard_error": 0.074, "cells": 4}, "mean_coordination": {"mean": 6.322, "standard_error": 0.08, "cells": 6}, "mean_bond_length_angstrom": {"mean": 2.232, "standard_error": 0.007, "cells": 6}, "formation_energy_ev_per_atom": {"mean": -3.59, "standard_error": 0.007, "cells": 6}, "reuss_lower_bound_on_youngs_modulus_gpa": 99.045, "neighbours": {"La": {"O": {"number": 7.458, "median_distance_angstrom": 2.498}}, "O": {"La": {"number": 0.942, "median_distance_angstrom": 2.498}, "Sr": {"number": 0.479, "median_distance_angstrom": 2.579}, "Ti": {"number": 0.713, "median_distance_angstrom": 1.89}, "Zr": {"number": 1.426, "median_distance_angstrom": 2.111}}, "Sr": {"O": {"number": 7.583, "median_distance_angstrom": 2.579}}, "Ti": {"O": {"number": 5.019, "median_distance_angstrom": 1.89}}, "Zr": {"O": {"number": 6.159, "median_distance_angstrom": 2.111}}}, "spectrum": {"note": "Near and below the gap it includes the defect states that so fast a quench leaves.", "photon_energy_ev": [3.6, 4.1, 4.6, 5.1, 5.6, 6.1, 6.6, 7.1, 7.6], "epsilon_2": [0.0, 0.0, 0.032, 0.368, 1.382, 2.612, 3.664, 4.712, 5.195]}, "notes_on_the_results": {"remarks": ["HSE06's highest filled and lowest empty levels at Γ, which may be a defect's, lie 4.68, 4.54, 4.24, 4.54 eV apart in the cells. It puts the six levels on each side of the gap 1.20 eV further apart, on average, than r²SCAN does.", "Tauc's line is fitted to the cells' mean r²SCAN spectrum of independent electrons, raised by that much, where α is 30,000 to 200,000 cm⁻¹. α first reaches 10,000 cm⁻¹ at 4.85 eV and 100,000 cm⁻¹ at 5.45 eV.", "The cells' own indices are 2.130, 2.105, 2.102, 2.077, and those cells' mean density is 5.105 g/cm³."]}, "run_times": ["melt and quench on the learned potential PET-MAD-S 1.6 (with VASP's single points, to correct its pressure), 6 runs (97 to 100 atoms): 6,335 to 6,514 s each on 4 vCPUs (AMD EPYC).", "r²SCAN+rVV10 relaxation in VASP, 6 runs (97 to 100 atoms): 457 to 3,702 s each on 16 vCPUs (AMD EPYC).", "r²SCAN response to a field in VASP, 4 runs (97 to 100 atoms): 2,129 to 4,758 s each on 16 vCPUs (AMD EPYC, Intel Xeon).", "r²SCAN+rVV10 force constants in VASP, 4 runs (97 to 100 atoms): 808 to 1,396 s each on 16 vCPUs (AMD EPYC).", "r²SCAN+rVV10 elastic constants in VASP, 6 runs (97 to 100 atoms): 1,200 to 2,255 s each on 16 vCPUs (AMD EPYC, Intel Xeon).", "HSE06 levels in VASP, 4 runs (97 to 100 atoms): 347 to 613 s each on 16 vCPUs (AMD EPYC, Intel Xeon).", "r²SCAN optical spectrum in VASP, 4 runs (97 to 100 atoms): 896 to 1,218 s each on 16 vCPUs (AMD EPYC, Intel Xeon)."]}